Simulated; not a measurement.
{"formula": "Ta2O5", "space_group": "C2/c", "property": "thermal expansion", "method": {"name": "the quasi-harmonic approximation to first order (Grüneisen's relation), by finite displacements in r²SCAN", "program": "The DFT code for the forces and stresses, with our own scripts for the phonons and their sums", "known_error": "In our test of r²SCAN on 31 insulators without moments, mostly simple and all bonded in three dimensions, the mean coefficient near 300 K was typically 9% from the measured one, and nine in ten were within 20%, while the seven whose axes were compared, all uniaxial, were typically 1 × 10⁻⁶/K off along an axis and 4 at worst, which a crystal that expands more may exceed."}, "notes": ["The phonons are frozen waves at 4 special wavevectors, in supercells of up to 28 atoms, with the crystal pulled and pushed by up to 0.8%.", "The modes and the stiffness are kept as at 0 K, so above 300 K a real crystal's coefficient usually rises further than these do.", "The full quasi-harmonic approximation, which lets the crystal soften as it swells and here, as a simplification, takes each frequency as a straight line in the strain, tends to overshoot in insulators.", "The listed modes are at the volume of 0 K, and their Grüneisen parameters are for pressure from all sides. A single mode's is less sure than a group's, above all at a low frequency.", "Left out are defects, melting and other changes of phase, and any anharmonicity beyond the modes' shift with strain.", "A mean coefficient is over the directions, and at one temperature unless a range is named. The bulk moduli are Reuss's bound. Those at 0 and 300 K are the static lattice's at those temperatures' volumes, so they have only the softening that comes from swelling. The modes are grouped by frequency, and their Grüneisen parameters are weighted by heat capacity. Those, the thermal pressures and any compliances are at the volume of 0 K with zero-point motion, and the mean coefficient is the thermal pressure over three times the modulus there.", "Wavevectors q are in the reciprocal axes of the conventional cell.", "The values leave out spin–orbit coupling.", "The remaining notes are on the crystal's structure and ground state.", "In a wide-gap oxide of Ti, V, Nb, Ta, Mo or W, the gap in r²SCAN is typically 0 to 15% below the measured edge of absorption, by our tests."], "values": {"mean_linear_expansion_at_300_K_1e-6_per_K": 3.3, "expansion_by_axis_at_300_K_1e-6_per_K": {"a": 3.9, "b": 2.7, "c": 1.5}, "principal_expansions_at_300_K_1e-6_per_K": [-0.3, 2.7, 7.5], "mean_linear_expansion_by_temperature_1e-6_per_K": {"100 K": 0.6, "200 K": 2.2, "300 K": 3.3, "400 K": 3.8, "500 K": 4.2, "700 K": 4.5, "1000 K": 4.7, "1300 K": 4.8}, "mean_linear_expansion_from_300_to_1000_K_1e-6_per_K": 4.3, "fully_quasi_harmonic_expansion_at_300_K_1e-6_per_K": 3.3, "mean_gruneisen_parameter_at_300_K": 0.49, "mean_frequency_by_third_of_the_modes_cm-1": {"lowest": 151, "middle": 347, "highest": 645}, "gruneisen_parameter_by_third_of_the_modes": {"lowest": 0.1, "middle": 0.7, "highest": 1.0}, "part_of_mean_expansion_by_third_of_the_modes_1e-6_per_K": {"lowest": 0.2, "middle": 1.6, "highest": 1.4}, "thermal_pressure_at_300_K_MPa_per_K": 1.3, "zero_point_swelling_percent_of_volume": 0.49, "volume_at_300_K_Å3_per_atom": 12.05, "density_at_300_K_g_per_cm3": 8.7, "static_bulk_modulus_GPa": 129, "bulk_modulus_at_0_K_GPa": 128, "bulk_modulus_at_300_K_GPa": 128, "heat_capacity_at_constant_pressure_at_300_K_J_per_K_mol_atoms": 18.6, "specific_heat_at_300_K_J_per_g_K": 0.295, "calculated_wavevectors": [{"at": "q = (1, 0, 0)", "percent_of_zone": 25.0, "modes_as_cm-1_and_gruneisen_parameter": [[42, -0.6], [45, -1.4], [79, 0.3], [94, 0.4], [109, 0.8], [127, -0.1], [138, 0.2], [153, 0.0], [175, 0.37], [193, -0.43], [202, 0.84], [204, -0.88], [225, 0.48], [227, -1.57], [242, -0.48], [259, 1.31], [267, 0.35], [268, 0.86], [278, 1.27], [314, -0.12], [358, 1.15], [373, 0.66], [381, 0.32], [402, 0.8], [407, 0.65], [420, 0.82], [447, 1.43], [448, 1.1], [450, 0.97], [451, 0.97], [470, 1.2], [473, 1.09], [488, 0.72], [573, 1.46], [576, 1.33], [646, 1.04], [682, 1.02], [702, 0.42], [727, 0.66], [909, 0.27], [935, 0.29], [942, 0.4]]}, {"at": "q = (1, 0, 1/2)", "percent_of_zone": 25.0, "modes_as_cm-1_and_gruneisen_parameter": [[82, 1.0], [82, 1.0], [133, -0.2], [133, -0.2], [143, 0.0], [143, 0.0], [166, -0.2], [166, -0.2], [169, 0.4], [169, 0.4], [182, 0.45], [182, 0.45], [233, 0.55], [233, 0.55], [238, -0.05], [238, -0.05], [275, 1.12], [275, 1.12], [337, 0.38], [337, 0.38], [361, 0.69], [361, 0.69], [385, 0.41], [385, 0.41], [404, 0.78], [404, 0.78], [440, 1.16], [440, 1.16], [458, 0.92], [458, 0.92], [478, 1.16], [478, 1.16], [514, 1.15], [514, 1.15], [601, 1.27], [601, 1.27], [664, 0.87], [664, 0.87], [889, 0.42], [889, 0.42], [944, 0.34], [944, 0.34]]}, {"at": "q = (1/2, 1/2, 0)", "percent_of_zone": 25.0, "modes_as_cm-1_and_gruneisen_parameter": [[75, 0.5], [77, 1.2], [117, 0.3], [121, 0.3], [133, -0.5], [135, -0.3], [150, 0.2], [156, -0.3], [172, 0.26], [175, 0.24], [199, 0.58], [210, 0.79], [214, -1.07], [217, -0.07], [252, 0.92], [267, 0.68], [286, 0.6], [299, 0.66], [312, 0.35], [315, 0.46], [334, 1.23], [334, 0.93], [375, 0.43], [383, 0.54], [399, 0.47], [408, 0.32], [431, 0.95], [437, 1.35], [465, 1.29], [465, 1.31], [485, 0.87], [501, 1.12], [505, 1.03], [517, 1.29], [584, 1.29], [639, 0.94], [700, 0.51], [704, 0.36], [735, 0.83], [821, 0.52], [967, 0.36], [971, 0.3]]}, {"at": "q = (1/2, 1/2, 1/2)", "percent_of_zone": 25.0, "modes_as_cm-1_and_gruneisen_parameter": [[62, -0.6], [75, -1.1], [85, -0.2], [89, -0.5], [91, 0.3], [110, 1.2], [140, -0.7], [159, 0.3], [186, 0.03], [197, 0.04], [213, 0.66], [215, 0.43], [241, 0.43], [251, 0.11], [252, -0.13], [260, 0.78], [278, 0.81], [282, 0.31], [331, 0.96], [339, 0.13], [346, 0.22], [365, 0.62], [368, 1.02], [376, 0.46], [384, 0.85], [389, 0.78], [437, 1.01], [438, 1.09], [450, 1.0], [461, 0.91], [463, 1.17], [484, 1.09], [486, 1.16], [527, 1.31], [568, 1.4], [582, 1.27], [654, 0.82], [673, 0.79], [871, 0.41], [894, 0.36], [906, 0.4], [928, 0.34]]}]}, "measured": ["Measured on Ta2O5 (phase not stated): density 8.02 g/cm³.", "Measured on Ta2O5 (β, orthorhombic): density 8.18 g/cm³.", "Measured on Ta2O5 (α, orthorhombic (low)): density 8.3 g/cm³.", "Measured on Ta2O5 (phase not stated): heat capacity 133.2 J/(mol K).", "Measured on Ta2O5 (phase not stated): heat capacity 134.3 J/(mol K), or 19.19 J/(K·mol of atoms) (294.2 K).", "Measured on Ta2O5 (phase not stated): heat capacity 135.1 J/(mol K) (298 K).", "Measured on Ta2O5 (phase not stated): linear thermal expansion coefficient 1.6 10⁻⁶/K.", "Measured on Ta2O5 (β (orthorhombic)): linear thermal expansion coefficient 3.6 10⁻⁶/K (296 K).", "Measured on Ta2O5 (phase not stated): linear thermal expansion coefficient 3.6 10⁻⁶/K.", "Measured on Ta2O5 (phase not stated): linear thermal expansion coefficient 0.8 10⁻⁶/K (273 to 673 K, read from graph).", "Measured on Ta2O5 (phase not stated): linear thermal expansion coefficient 0.55 10⁻⁶/K.", "Measured on Ta2O5 (β): linear thermal expansion coefficient 2.4 10⁻⁶/K (300 K).", "Measured on Ta2O5 (Pmmm): volume 12.73 Å³/atom (diffraction)."], "structure": {"cell": {"a": 12.82, "b": 4.867, "c": 5.534, "beta": 103.83}, "sites": [["Ta", "8f", 0.1403, 0.2463, 0.2653], ["O", "4e", 0, 0.1032, 0.25], ["O", "8f", 0.1103, 0.4452, 0.975], ["O", "8f", 0.2049, 0.0707, 0.6276]], "relaxed_in": "r²SCAN", "starting_structure": "a calculated one from the Open Quantum Materials Database"}, "ground_state": {"method": "r²SCAN", "program": "dft", "energy_above_hull_meV_per_atom": 0, "magnetic_order": "none"}, "notes_on_the_results": {"notes": ["As a check, a set that samples the zone more coarsely (2 special wavevectors, in supercells of up to 28 atoms) gives a mean coefficient of 3.1 × 10⁻⁶/K and a mean Grüneisen parameter of 0.47. In one direction the two sets' coefficients differ by up to 0.6 × 10⁻⁶/K. Both sets were chosen from the lattice alone, since none of the learned potentials could guide the choice.", "In the coarser set of wavevectors, the Grüneisen parameters of the groups of modes differ by up to 0.06, and their mean frequencies by up to 2%.", "Modes with a negative Grüneisen parameter cancel 16% of what the rest adds to the mean coefficient. In the coarser set that share is 20%.", "In so low a symmetry the expansion's principal directions needn't be the cell's axes. That of the lowest coefficient lies at 47° to a, 90° to b and 29° to c, and that of the highest at 43° to a, 90° to b and 61° to c. At the rate that holds at 300 K, β changes by −0.41° for each 1000 K.", "In DFT the crystal has no imaginary mode at the wavevectors that were calculated for these numbers, at the volume that it has at rest. But in the learned potentials PET-OMAD, PET-MAD and PET-OMat, which relax the structure in place of DFT, the crystal has imaginary modes of 40i, 39i and 36i cm⁻¹ at rest or under a slight strain. None of the distortions that DFT tried, frozen in with nothing relaxed, lowers its energy noticeably. If it has a very soft mode after all, so few wavevectors miss what that adds.", "A separate calculation of its harmonic spectrum, by frozen waves, found no imaginary mode at its own wavevectors."]}, "run_times": {"this_property": ["The learned potential PET-OMAD, relaxation, and quasi-harmonic phonons in supercells (14-atom unit cell): 5.2 min on 4 vCPUs (AMD EPYC).", "The learned potential PET-MAD, relaxation, and quasi-harmonic phonons in supercells (14-atom unit cell): 6.1 min on 4 vCPUs (AMD EPYC).", "The learned potential PET-OMat, relaxation, and quasi-harmonic phonons in supercells (14-atom unit cell): 5.2 min on 4 vCPUs (AMD EPYC).", "The learned potential PET-MAD, search for soft phonons and shears in small supercells, with nothing relaxed (14-atom unit cell, 6 irreducible q-points): 50 s on 4 vCPUs (AMD EPYC).", "The learned potential PET-OMat, search for soft phonons and shears in small supercells, with nothing relaxed (14-atom unit cell, 6 irreducible q-points): 35 s on 4 vCPUs (AMD EPYC).", "r²SCAN single point, 263 runs: from 7 s to 15 s (both of those: 28 atoms, 36 k-points) on 16 vCPUs (AMD EPYC), summing to 46 min.", "r²SCAN single point, 308 runs: from 10 s (14 atoms, 162 k-points) to 32 s (28 atoms, 24 k-points) on 4 vCPUs (AMD EPYC), summing to 1.9 h.", "Together these used 21 vCPU-hours."]}}